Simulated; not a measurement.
{"formula": "Y3Au2Ga7", "space_group": "Cmmm", "property": "Bader charges", "method": {"name": "r²SCAN, with Bader's analysis of the density", "program": "our DFT code", "known_error": "In our tests on over 100 crystals, our DFT code's and VASP's mean charges of an element differed by 0.01 e in the median, and by about 0.3 e at most, in perchlorates, where our DFT code's match a calculation with all the electrons."}, "notes": ["Sites are numbered by element in the order of the structure's list, and are given only where an element's atoms differ by 0.05 e or more.", "A Bader charge is not an oxidation state: in a salt it's usually smaller, and in an alloy it also counts how the atoms share the space.", "Our own script averages the atoms' charges, and gives any maximum of the density on a bond between two like atoms of a non-metal or metalloid to those atoms.", "Electrons between the atoms, as in an electride, count as an atom's unless the density has a maximum there.", "The values leave out spin–orbit coupling."], "values": {"mean_charges_e": {"Y": 1.66, "Au": -1.46, "Ga": -0.29}, "charges_of_unlike_sites_e": {"Y1": 1.49, "Y2": 1.74, "Ga1": -0.45, "Ga2": -0.66, "Ga3": -0.07, "Ga4": -0.07}, "mean_basin_volumes_Å3": {"Y": 16.2, "Au": 26.3, "Ga": 19.5}}, "structure": {"cell": {"a": 4.203, "b": 26.902, "c": 4.206}, "sites": [["Y", "2a", 0, 0, 0], ["Y", "4j", 0, 0.3155, 0.5], ["Au", "4i", 0, 0.135, 0], ["Ga", "2c", 0.5, 0, 0.5], ["Ga", "4i", 0, 0.227, 0], ["Ga", "4i", 0, 0.4199, 0], ["Ga", "4j", 0, 0.0801, 0.5]], "relaxed_in": "r²SCAN", "starting_structure": "a calculated one from the Alexandria database"}, "ground_state": {"method": "r²SCAN", "program": "our DFT code", "energy_above_hull_meV_per_atom": 46, "magnetic_order": "none"}, "run_times": {"this_property": ["Our DFT code, r²SCAN single point with Bader charges (12 atoms, 384 k-points): 52 s on 16 vCPUs (AMD EPYC)."]}}